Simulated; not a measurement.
{"material": "amorphous B₄₃H₂₄N₂₂C₁₁ at 2.698 g/cm³", "family": "covalent amorphous films", "design": {"base": "B", "second": "H", "second_percent": 24, "third": "C", "third_percent": 11, "fourth": "N", "fourth_percent": 22, "packing": 98}, "nominal_atomic_percent": {"B": 43.0, "C": 11.0, "H": 24.0, "N": 22.0}, "method": "One cell of this glass, which learned potentials quenched from the melt and DFT then relaxed. One cell's values scatter about the glass's. Springs hindered gas molecules from forming while it was hot, and where there is Si they also hinder any O from bonding to C or H. The density is an input. So fast a quench leaves far more dangling bonds than a real film has, and the composition may really crystallise or unmix. VASP then calculated the cells in r²SCAN+rVV10 at one k-point, without spin. A cell counts as relaxed if no force is over 0.15 eV/Å. A learned potential proposes how the ions follow a strain or a field, and directions in which it slides are pinned. That can leave one cell's modulus a fifth too high. The moduli are Voigt's averages, an upper bound. Neighbours are counted within 0.4 Å of the sum of their covalent radii but not across four-membered rings, and their means are over the atoms other than hydrogen. The mean bond length averages each kind of bond's median, and leaves out bonds to hydrogen. The formation energy is from the elements' crystals and molecules, whose runs had their own cutoff and k-meshes, with no correction. The electrons' responses are plain r²SCAN's. The spectrum is of independent electrons on a finer mesh, with the empty bands raised by HSE06's shift. The index is at 633 nm, from ε∞ in a finite field, with that spectrum's dispersion. A defect's absorption can pull a cell's index below √ε∞.", "check_against_measurements": {"summary": "Against measurements on deposited films, at their measured densities, this method's mean error, and its root-mean-square error in a change, were: Young's modulus 15% high and 31% (9 cases, and 4 with no value); index 31% high and 76% (10 cases, and 7 with no value); dielectric constant κ 4% low and 23% (13 cases, and 1 with no value). Over amorphous materials of all sorts, they were 1% high and 2% for 50 bond lengths, and 1% high and 13% for 53 coordination numbers. The index did no better than predicting no change. No formation energy or thermal conductivity was compared.", "properties": {"Young's modulus": {"bar": "missed, with an error in a change of 31%, against a bar of 22% and 143% for predicting no change", "least_change_taken_as_resolved": "37%"}, "dielectric constant κ": {"bar": "missed, with an error in a change of 23%, against a bar of 15% and 40% for predicting no change", "least_change_taken_as_resolved": "27%"}, "mean bond length": {"bar": "missed, with an error in a change of 2.7% among films, against a bar of 2% and 22% for predicting no change", "least_change_taken_as_resolved": "4%"}, "mean coordination number": {"bar": "missed, with an error in a change of 13% (15% among films), against a bar of 10% and 69% for predicting no change", "least_change_taken_as_resolved": "17%"}}, "failed": {"refractive index": "an error in a change of 76%, against a bar of 3.5% and 18% for predicting no change"}}, "atoms_in_the_cell": {"B": 52, "C": 14, "H": 29, "N": 27}, "density_g_per_cm3": 2.698, "youngs_modulus_gpa": 401.474, "mean_coordination": 4.065, "mean_bond_length_angstrom": 1.582, "formation_energy_ev_per_atom": -0.206, "pressure_gpa": 23.612, "static_dielectric_constant": 9.925, "refractive_index": 2.448, "bulk_modulus_gpa": 270.377, "shear_modulus_gpa": 160.266, "electronic_dielectric_constant": 6.468, "hse06_gap_between_levels_at_gamma_ev": 1.586, "failures": [], "structure_from_the_learned_potential": {"cubic_cell_side_angstrom": 8.88, "positions_angstrom": {"B": [[5.213, 3.013, 4.685], [3.266, 0.037, 5.096], [7.765, 5.55, 2.024], [4.897, 7.889, 6.191], [5.523, 7.799, 8.247], [8.465, 2.624, 5.829], [1.368, 3.239, 8.013], [7.923, 7.936, 8.509], [1.124, 7.404, 3.83], [6.854, 2.741, 3.098], [1.089, 0.761, 2.271], [3.036, 2.115, 3.964], [3.641, 4.891, 4.639], [4.061, 8.539, 1.239], [8.587, 2.904, 1.382], [0.352, 0.935, 8.039], [0.229, 5.225, 4.575], [2.273, 2.888, 1.643], [7.059, 3.454, 7.174], [3.723, 7.538, 3.751], [2.387, 7.06, 7.792], [7.452, 5.42, 5.997], [6.075, 0.552, 4.536], [3.913, 3.534, 8.657], [4.49, 5.426, 2.639], [0.906, 0.013, 0.655], [5.09, 5.151, 6.852], [6.873, 2.064, 6.344], [7.758, 7.136, 5.119], [3.831, 0.905, 7.642], [0.699, 2.518, 3.603], [2.453, 7.088, 1.882], [7.482, 0.527, 6.496], [7.033, 5.256, 3.493], [1.455, 4.961, 6.23], [7.051, 5.731, 8.306], [1.1, 5.181, 2.725], [3.709, 6.29, 8.716], [2.213, 8.307, 8.821], [6.319, 2.716, 0.708], [6.11, 0.501, 1.97], [1.649, 1.79, 5.934], [8.225, 7.922, 2.185], [5.97, 4.885, 2.368], [0.386, 1.515, 0.826], [4.556, 3.163, 2.252], [3.506, 3.309, 6.436], [8.873, 0.313, 4.67], [8.755, 3.624, 7.295], [2.186, 4.159, 4.786], [5.309, 6.582, 4.843], [0.281, 4.24, 0.084]], "C": [[2.323, 6.702, 0.439], [2.414, 4.092, 7.271], [8.679, 4.38, 5.85], [1.12, 2.901, 0.672], [7.754, 1.911, 0.497], [8.366, 3.193, 2.883], [8.526, 4.666, 3.164], [4.505, 4.965, 8.368], [0.692, 2.161, 7.126], [3.311, 0.504, 0.18], [1.302, 6.398, 6.917], [6.473, 1.199, 0.661], [7.843, 5.061, 0.557], [4.861, 8.352, 4.683]], "H": [[5.225, 2.478, 7.449], [0.676, 8.628, 5.444], [1.338, 3.695, 3.945], [1.388, 6.177, 0.461], [3.2, 0.853, 4.173], [8.251, 6.628, 2.424], [7.866, 6.571, 6.402], [4.95, 1.439, 5.988], [6.151, 3.311, 8.543], [6.32, 7.663, 3.16], [1.163, 4.97, 0.218], [5.366, 5.049, 0.166], [7.813, 2.21, 8.335], [3.52, 5.312, 2.007], [3.548, 6.884, 7.486], [6.383, 3.39, 4.191], [5.149, 6.676, 1.115], [0.865, 7.165, 6.317], [2.837, 1.331, 0.641], [4.878, 0.459, 2.005], [7.583, 0.941, 3.191], [2.22, 8.759, 6.84], [7.108, 4.271, 0.57], [6.162, 0.836, 8.583], [1.802, 4.382, 2.186], [2.45, 7.053, 5.369], [2.656, 4.95, 7.843], [0.51, 6.224, 7.644], [6.456, 7.295, 1.602]], "N": [[6.771, 7.112, 8.255], [4.988, 8.758, 7.323], [1.541, 6.484, 2.762], [4.701, 7.356, 0.477], [4.294, 2.682, 3.556], [4.566, 4.147, 5.64], [3.396, 7.98, 2.404], [4.198, 2.441, 7.557], [5.692, 1.78, 5.399], [3.595, 3.15, 1.191], [0.114, 6.68, 4.575], [6.001, 3.377, 1.997], [8.636, 8.012, 0.827], [8.311, 8.854, 7.515], [6.695, 8.008, 2.28], [7.411, 8.689, 5.171], [4.922, 6.496, 6.24], [6.585, 4.905, 7.095], [2.605, 2.746, 5.304], [6.724, 6.096, 4.653], [4.228, 6.05, 3.955], [2.459, 7.735, 4.606], [1.938, 1.977, 2.852], [0.437, 1.765, 4.83], [2.728, 0.654, 6.378], [6.61, 1.236, 3.218], [0.332, 8.679, 3.184]]}}, "structure_relaxed_by_dft": {"cubic_cell_side_angstrom": 8.88, "positions_angstrom": {"B": [[5.207, 3.02, 4.719], [3.278, 0.029, 5.088], [7.766, 5.538, 2.0], [4.921, 7.889, 6.188], [5.518, 7.794, 8.237], [8.416, 2.644, 5.804], [1.371, 3.24, 7.988], [7.901, 7.915, 8.517], [1.142, 7.38, 3.838], [6.843, 2.763, 3.128], [1.197, 0.684, 2.308], [3.042, 2.111, 3.993], [3.666, 4.863, 4.625], [4.059, 8.548, 1.224], [8.547, 2.975, 1.373], [0.395, 0.864, 7.974], [0.383, 5.193, 4.654], [2.287, 2.826, 1.615], [7.076, 3.43, 7.159], [3.738, 7.515, 3.748], [2.328, 7.067, 7.796], [7.422, 5.409, 5.996], [6.079, 0.55, 4.534], [3.993, 3.496, 8.698], [4.578, 5.463, 2.642], [0.845, 0.038, 0.626], [5.086, 5.142, 6.866], [6.853, 2.042, 6.351], [7.78, 7.127, 5.111], [3.869, 0.903, 7.632], [0.694, 2.513, 3.603], [2.453, 7.089, 1.877], [7.48, 0.511, 6.493], [7.07, 5.25, 3.539], [1.363, 4.988, 6.214], [7.056, 5.716, 8.287], [1.071, 5.196, 2.671], [3.681, 6.288, 8.735], [2.185, 8.355, 8.829], [6.276, 2.71, 0.757], [6.108, 0.51, 1.999], [1.651, 1.773, 5.928], [8.224, 7.895, 2.181], [6.061, 4.94, 2.347], [0.356, 1.538, 0.738], [4.569, 3.087, 2.25], [3.481, 3.321, 6.434], [0.006, 0.305, 4.674], [8.741, 3.587, 7.291], [2.169, 4.18, 4.765], [5.315, 6.575, 4.859], [0.301, 4.243, 0.06]], "C": [[2.302, 6.731, 0.44], [2.367, 4.143, 7.186], [8.63, 4.37, 5.844], [1.106, 2.921, 0.682], [7.724, 1.938, 0.54], [8.366, 3.205, 2.893], [8.551, 4.696, 3.192], [4.477, 4.962, 8.39], [0.747, 2.122, 7.135], [3.332, 0.508, 0.164], [1.237, 6.419, 6.923], [6.439, 1.205, 0.683], [7.868, 5.049, 0.53], [4.873, 8.345, 4.664]], "H": [[5.212, 2.502, 7.385], [0.688, 8.634, 5.453], [1.431, 3.692, 3.855], [1.358, 6.231, 0.464], [3.302, 0.85, 4.127], [8.202, 6.625, 2.478], [7.861, 6.569, 6.41], [4.935, 1.41, 5.982], [6.033, 3.298, 8.636], [6.311, 7.665, 3.17], [1.168, 4.98, 0.272], [5.342, 5.068, 0.19], [7.783, 2.195, 8.35], [3.611, 5.19, 2.033], [3.504, 6.921, 7.471], [6.395, 3.401, 4.226], [5.161, 6.701, 1.1], [0.804, 7.207, 6.337], [2.843, 1.353, 0.592], [4.876, 0.474, 2.061], [7.599, 0.952, 3.211], [2.258, 8.741, 6.845], [7.07, 4.305, 0.48], [6.168, 0.835, 8.591], [1.796, 4.4, 2.17], [2.45, 7.07, 5.383], [2.671, 4.961, 7.784], [0.452, 6.218, 7.66], [6.451, 7.319, 1.6]], "N": [[6.749, 7.088, 8.291], [5.035, 8.769, 7.302], [1.552, 6.479, 2.747], [4.681, 7.362, 0.468], [4.27, 2.741, 3.57], [4.571, 4.145, 5.648], [3.384, 8.012, 2.406], [4.182, 2.459, 7.553], [5.676, 1.766, 5.4], [3.616, 3.108, 1.2], [0.144, 6.667, 4.587], [5.993, 3.401, 2.023], [8.625, 7.988, 0.824], [8.287, 8.832, 7.519], [6.695, 8.016, 2.295], [7.424, 8.677, 5.149], [4.908, 6.495, 6.254], [6.572, 4.881, 7.106], [2.589, 2.734, 5.303], [6.73, 6.1, 4.673], [4.263, 6.036, 3.947], [2.48, 7.723, 4.593], [1.946, 1.93, 2.841], [0.411, 1.768, 4.816], [2.751, 0.632, 6.347], [6.63, 1.256, 3.23], [0.35, 8.68, 3.167]]}}, "run_times": ["melt and quenches on learned NEPs in LAMMPS, and an anneal on PET-MAD-S 1.6, 6 runs (119 to 122 atoms): 7,815 to 8,242 s each on 4 vCPUs (AMD EPYC).", "r²SCAN+rVV10 relaxation in VASP, 6 runs (119 to 122 atoms): 358 to 730 s each on 16 vCPUs (AMD EPYC, Intel Xeon).", "r²SCAN response to a field in VASP, 4 runs (119 to 122 atoms): 310 to 690 s each on 16 vCPUs (AMD EPYC, Intel Xeon).", "r²SCAN+rVV10 force constants in VASP, 4 runs (119 to 122 atoms): 555 to 784 s each on 16 vCPUs (AMD EPYC).", "r²SCAN+rVV10 elastic constants in VASP, 6 runs (119 to 122 atoms): 847 to 1,227 s each on 16 vCPUs (AMD EPYC, Intel Xeon).", "HSE06 levels in VASP, 4 runs (119 to 122 atoms): 58 to 118 s each on 16 vCPUs (AMD EPYC, Intel Xeon).", "r²SCAN optical spectrum in VASP, 4 runs (119 to 122 atoms): 278 to 333 s each on 16 vCPUs (AMD EPYC, Intel Xeon)."]}